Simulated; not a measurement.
{"formula": "Tl2Zn(H2P2O7)2·2H2O", "space_group": "P-1", "property": "orbital make-up of the electronic states", "method": {"name": "r²SCAN, with Löwdin's projections of the states", "program": "our DFT code", "known_error": "In our tests on 61 crystals, our DFT code and VASP agreed within 0.05 eV on a centre and 1 point on a share nine times in ten, but another choice of orbitals often changes a share by 10 to 60% of itself, and typically moves a centre by 0.1 eV, or by 0.3 for an early metal's d and 0.7 for a metal's p."}, "notes": ["Our DFT code projects the states on free atoms' orbitals, made orthogonal by Löwdin's method, and our own script averages over energy, so counts and shares are approximate.", "A shell's centre is the mean energy of the middle 80% of its filled states, over all its element's atoms, and its marks are the means around their 10% and 90% points. Its count includes its share of the bonds, so a formally empty shell has one too.", "What a shell has below the lowest energy that is counted, as in the 2s bands of N, O and F, is left out, so its count can be short.", "In our tests against measurement (in arXiv:1505.05245 and arXiv:2007.11150), r²SCAN put the d states of Zn and Cd 1.6 to 3.2 eV too high.", "Energies are from the valence-band top, and states are counted down to −12 eV, or −17 for Tl 6s and Zn 3d. A shell may have gaps between its marks, so its centre is a mean and needn't be a level. Weight in a distant band can pull a mark far out, and the centre too.", "The shares of the highest filled and the lowest empty state are means over any states that are degenerate with them. Those within 0.3 eV can differ, since a flatter band nearby can outweigh that state.", "The rest of the states lies in shells that aren't named, such as most elements' outer s, or in no orbital, as between the atoms. Most metals' empty p shells aren't projected on, so their neighbours' counts and shares take in part of that weight.", "These states are calculated without spin–orbit coupling, which would split Tl 6p.", "The remaining notes are on the crystal's structure and ground state.", "The gap in r²SCAN is typically 20 to 30% too narrow, by our tests.", "With spin–orbit coupling a gap in r²SCAN is usually too narrow, so it needn't be nearer the real one than the gap without."], "values": {"filled_shells": {"Tl 6s": {"electrons_per_atom": 2.0, "centre_eV": -1.81, "lower_mark_eV": -4.3, "upper_mark_eV": -0.2}, "Tl 6p": {"electrons_per_atom": 0.4, "centre_eV": -2.82, "lower_mark_eV": -5.7, "upper_mark_eV": -0.9}, "Zn 3d": {"electrons_per_atom": 10.0, "centre_eV": -3.2, "lower_mark_eV": -4.8, "upper_mark_eV": -1.1}, "H 1s": {"electrons_per_atom": 0.4, "centre_eV": -7.04, "lower_mark_eV": -9.0, "upper_mark_eV": -4.1}, "P 3p": {"electrons_per_atom": 1.1, "centre_eV": -5.37, "lower_mark_eV": -8.9, "upper_mark_eV": -2.2}, "O 2p": {"electrons_per_atom": 5.0, "centre_eV": -3.05, "lower_mark_eV": -7.2, "upper_mark_eV": -0.5}}, "shares_within_0.3_eV_of_the_valence_band_top_percent": {"O 2p": 76, "Tl 6s": 15, "Zn 3d": 6, "the rest": 2}, "shares_within_0.3_eV_of_the_conduction_band_bottom_percent": {"Tl 6p": 79, "O 2p": 5, "H 1s": 2, "P 3p": 1, "the rest": 13}, "shares_of_the_highest_filled_state_percent": {"O 2p": 67, "Tl 6s": 29, "Zn 3d": 2, "the rest": 2}, "shares_of_the_lowest_empty_state_percent": {"Tl 6p": 80, "O 2p": 4, "H 1s": 2, "P 3p": 1, "the rest": 14}}, "structure": {"cell": {"a": 6.94, "b": 7.408, "c": 7.652, "alpha": 81.05, "beta": 72.29, "gamma": 85.02}, "sites": [["Tl", "2i", 0.3945, 0.7758, 0.1995], ["Zn", "1a", 0, 0, 0], ["H", "2i", 0.1223, 0.1839, 0.6484], ["H", "2i", 0.1108, 0.3203, 0.7909], ["H", "2i", 0.2369, 0.4587, 0.0387], ["H", "2i", 0.4375, 0.2331, 0.4189], ["P", "2i", 0.163, 0.2288, 0.2602], ["P", "2i", 0.2521, 0.6944, 0.7456], ["O", "2i", 0.0497, 0.2122, 0.7735], ["O", "2i", 0.0755, 0.7376, 0.6457], ["O", "2i", 0.1937, 0.1078, 0.1118], ["O", "2i", 0.247, 0.1558, 0.4175], ["O", "2i", 0.2506, 0.4206, 0.1697], ["O", "2i", 0.2276, 0.5007, 0.8441], ["O", "2i", 0.2466, 0.8384, 0.8656], ["O", "2i", 0.4398, 0.7072, 0.5704]], "relaxed_in": "r²SCAN", "starting_structure": "a calculated one from the Materials Project"}, "ground_state": {"method": "r²SCAN", "program": "our DFT code", "energy_above_hull_meV_per_atom": 0, "magnetic_order": "none"}, "run_times": {"this_property": ["Our DFT code, r²SCAN single point with density of states (31 atoms, 4×4×4 k-mesh, 576-point k-mesh for the density of states): 83 s on 16 vCPUs (AMD EPYC)."]}}